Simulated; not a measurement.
{"formula": "AuSb2O6", "space_group": "P2_1/c", "property": "relaxed structure and formation energy", "method": {"name": "r²SCAN", "program": "dft", "known_error": "On oxides and halides in our tests, it missed measured formation enthalpies by 0.07 eV per atom and volumes by 1% on average. Its competing phases and elements may have used any of our builds. Put on one zero, their energies agreed within 0.13 meV per atom in nine of ten, but about one magnetic run in fifty ended in another state."}, "notes": ["A learned potential took the relaxation's first steps, and DFT finished it. No distortion of lower symmetry was looked for, except any that an order of spins or orbitals brings, so the crystal may be unstable against one.", "The values with spin–orbit coupling rest on a further run, with no atom moved and the spins started along c. All the others leave it out.", "The hull is built from a list of measured and predicted phases of these elements, in the same method. Most of those were relaxed by a learned potential and then loosely by DFT, which in a few left the potential's cell as it was.", "In our tests the cohesive energies of 22 transition metals missed by 0.4 eV per atom on average, and a compound carries its elements' errors in proportion.", "A label such as O1 counts that element's sites, in the structure's order.", "The formation energy is relative to fcc Au, rhombohedral Sb and O₂ molecules.", "Without a U, r²SCAN can turn an insulating oxide or halide with moments into a metal.", "r²SCAN can give a metal moments that are too large, or that the real one lacks, and can choose the wrong order."], "caution": "Some of these results are doubtful; see the notes after them.", "structure": {"cell": {"a": 4.805, "b": 4.778, "c": 10.656, "beta": 114.89}, "sites": [["Au", "2a", 0, 0, 0], ["Sb", "4e", 0.3335, 0.0296, 0.3315], ["O", "4e", 0.0046, 0.1905, 0.8212], ["O", "4e", 0.3256, 0.6914, 0.9934], ["O", "4e", 0.3747, 0.2147, 0.6973]], "relaxed_in": "r²SCAN", "before_relaxation": {"source": "a guess, made by putting other elements into another crystal's structure, and relaxing or resizing it with learned potentials", "space_group": "P2_1/c", "cell": {"a": 4.808, "b": 4.834, "c": 10.641, "beta": 113.91}, "sites": [["Au", "2a", 0, 0, 0], ["Sb", "4e", 0.3342, 0.033, 0.3319], ["O", "4e", 0.0094, 0.1771, 0.8245], ["O", "4e", 0.3215, 0.6894, 0.9944], ["O", "4e", 0.3811, 0.2224, 0.6953]]}}, "values": {"formation_energy_eV_per_atom": -1.032, "energy_above_hull_meV_per_atom": 95, "cohesive_energy_eV_per_atom": 3.87, "band_gap_eV": 0.0, "states_at_fermi_level_per_eV_per_atom": 0.1, "unenhanced_sommerfeld_coefficient_mJ_per_K2_per_mol_of_atoms": 0.23, "density_g_per_cm3": 8.03, "volume_Å3_per_atom": 12.33, "magnetic_order": "antiferromagnetic", "kind_of_order_is_decided_in_this_method": true, "net_moment_μB_per_formula_unit": 0.0, "formation_energy_with_spin_orbit_eV_per_atom": -1.024, "band_gap_with_spin_orbit_eV": 0.0, "states_at_fermi_level_with_spin_orbit_per_eV_per_atom": 0.11, "dimensions_of_bonding": 3, "is_polar": false, "nearest_neighbours_Å": {"Sb–O": 1.95, "Au–O": 2.12}, "neighbours": {"Au": "6 O (2 at 2.12, 2 at 2.17 and 2 at 2.52 Å)", "Sb": "6 O (2 at 1.95, 3 at 2.04 and 1 at 2.05 Å) [SbO₆ octahedron, angles 74 to 98°]", "O1": "2 Sb at 2.04 Å and 1 Au at 2.12 Å", "O2": "2 Sb at 2.04 and 2.05 Å and 1 Au at 2.17 Å", "O3": "2 Sb at 1.95 Å (142° apart) and 1 Au at 2.52 Å"}, "shortest_distances_of_other_pairs_Å": {"Au–Sb": 3.21, "Sb–Sb": 3.27}, "lowest_mixture_of_other_formulas": [{"formula": "Sb2O5", "space_group": "C2/c", "share_of_atoms": 0.778, "formation_energy_eV_per_atom": -1.415}, {"formula": "Au2O3", "space_group": "Fdd2", "share_of_atoms": 0.185, "formation_energy_eV_per_atom": -0.144, "structure_is_from": "the Materials Project"}, {"formula": "Au", "share_of_atoms": 0.037}], "energy_above_that_mixture_meV_per_atom": 95}, "notes_on_the_results": {"notes": ["The states at the Fermi level are averaged over about 0.1 eV. Its bands overlap so little that this average may be what gives it most of them, so they and the Sommerfeld coefficient are only rough.", "Through its 6 O, Au shares edges with 2 Sb, and corners with 8 Sb. Through its 6 O, Sb shares edges with 1 Au and 1 Sb, and corners with 4 Au and 4 Sb (Sb–O–Sb 136 to 142°).", "Learned potentials relaxed some other structures of this formula and put them higher, and DFT didn't calculate them, so one may still be lower. The nearest is in space group P4_2/mnm, and is estimated to lie about 15 meV per atom higher.", "The relaxed crystal is itself among the listed phases, one built by analogy with a form of CuSb₂O₆.", "It has no gap, as the valence and conduction bands overlap, by at least 0.03 eV.", "With spin–orbit coupling it has no gap, as the valence and conduction bands overlap by at least 0.04 eV. Without it there is none, as they overlap by at least 0.03 eV. The two overlaps come from different k-points, so a change in them needn't all be the coupling's."]}, "run_times": {"relaxation_and_ground_state": ["The learned potential PET-MAD, first guess at the structure, which DFT may not use (18 atoms): 19 s on 4 vCPUs (AMD EPYC).", "r²SCAN single point, 6 runs (18 atoms): from 11 s (96 k-points, light settings) to 21 s (48 k-points, spin-polarised) on 4 vCPUs (AMD EPYC), summing to 91 s.", "r²SCAN single point, 13 runs: from 8 s (18 atoms, 90 k-points, spin-polarised, light settings) to 85 s (36 atoms, 224 k-points, spin-polarised) on 16 vCPUs (AMD EPYC), summing to 4.8 min.", "r²SCAN relaxation, 5 runs: from 16 s (18 atoms, 180 k-points, 8 steps) to 72 s (36 atoms, 90 k-points, spin-polarised, 6 steps) on 16 vCPUs (AMD EPYC), summing to 2.8 min.", "r²SCAN single point with band energies, 3 runs (36 atoms, 224 k-points, spin-polarised): from 49 s (bands at 36 k-points) to 2.7 min (bands at 179 k-points) on 16 vCPUs (AMD EPYC), summing to 4.6 min.", "r²SCAN single point with density of states (36 atoms, 48 k-points, 384-point k-mesh for the density of states, spin-polarised): 48 s on 16 vCPUs (AMD EPYC).", "r²SCAN+SOC single point with density of states (36 atoms, 48 k-points, 384-point k-mesh for the density of states): 22 min on 16 vCPUs (AMD EPYC).", "r²SCAN+SOC single point with band energies (36 atoms, 48 k-points, bands at 15 k-points): 93 s on 16 vCPUs (AMD EPYC).", "Together these used 9.9 vCPU-hours."]}}